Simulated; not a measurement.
{"formula": "CaNi4SbP2", "space_group": "P4/mmm", "property": "Mössbauer parameters", "of": {"nucleus": "121Sb"}, "method": {"name": "r²SCAN", "program": "dft", "known_error": "In our tests its isomer shifts missed 16 measured ones by 0.5 mm/s on average, and its quadrupole couplings missed 83 measured ones of various elements, three of them Sb's, by 10% in the median."}, "notes": ["The parameters are for atoms at rest. Velocities are for the γ ray of 37.13 keV. The coupling is eQVzz, for the ground level's tabulated quadrupole moment Q of −543 mb (Stone, IAEA, INDC(NDS)-0833, 2021).", "The isomer shift is against InSb, from the density at the nucleus by a straight line that is fitted to the measured shifts of 16 sites. In our tests that line put InSb itself at +0.47 mm/s, and not at zero. How well it ranks similar crystals hasn't been tested.", "Spin–orbit coupling is left out, which can move the gradients at and beside Sb. In our tests it moved some heavy elements' by next to nothing, and Bi's in Bi₂Se₃ by over half."], "structure": {"cell": {"a": 3.926, "c": 7.708}, "sites": [["Ca", "1a", 0, 0, 0], ["Ni", "4i", 0, 0.5, 0.2911], ["Sb", "1b", 0, 0, 0.5], ["P", "2h", 0.5, 0.5, 0.1538]], "relaxed_in": "r²SCAN", "starting_structure": "a calculated one from the Alexandria database"}, "values": {"sites": {"Sb": {"isomer_shift_mm_per_s": 2.28, "quadrupole_coupling_mm_per_s": -1.39, "Vzz_1e21_V_per_m2": 3.17, "asymmetry": 0, "Vzz_axis": "along c"}}}, "ground_state": {"method": "r²SCAN", "program": "dft", "energy_above_hull_meV_per_atom": 121, "magnetic_order": "none"}, "notes_on_the_results": {"notes": ["By Löwdin's projections, Sb's valence shell holds 1.63 s and 3.75 p electrons, of which the p orbital along the axis of Vzz holds 1.22 electrons, and the two across it 1.27 each on average. These counts move charge from anions to cations, so they compare only between sites with like neighbours, and to about 0.03 electron. In our tests an imbalance of under 0.2 electron followed the gradient poorly. In a few test crystals an s electron was worth about −19 mm/s of shift, and a p electron +1."]}, "run_times": {"this_property": ["r²SCAN single point with electric field gradients (8 atoms, 3,388 k-points): 23 s on 16 vCPUs (Intel Xeon).", "r²SCAN single point with electric field gradients (8 atoms, 1,536 k-points): 38 s on 4 vCPUs (Intel Xeon).", "r²SCAN single point (8 atoms, 810 k-points): 38 s on 4 vCPUs (Intel Xeon).", "Together these used 11 vCPU-minutes."]}}